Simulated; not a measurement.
{"formula": "AgCrSnSe4", "space_group": "Imma", "property": "magnetic ground state among collinear orders", "method": {"name": "r²SCAN", "program": "dft", "known_error": "On insulators without a U in our tests, it told rightly whether a magnet has a net moment or is an antiferromagnet in 124 of 135, missed measured ordered moments by 0.4 μB on average, and gave an order to 9 of 22 that really have none. Its competing phases and elements may have used one too. Put on one zero, their energies agreed within 0.13 meV per atom in nine of ten, but about one magnetic run in fifty ended in another state."}, "notes": ["The moments are spins alone, and a site's is that within a sphere whose radius is about 0.4 of its atom's shortest bond.", "A label such as Se1 counts that element's sites, in the structure's order.", "The values with spin–orbit coupling rest on a further run, with no atom moved and the spins started along c. All the others leave it out."], "caution": "Some of these results are doubtful; see the notes after them.", "structure": {"cell": {"a": 7.699, "b": 7.929, "c": 10.952}, "sites": [["Ag", "4e", 0, 0.25, 0.641], ["Cr", "4c", 0.25, 0.25, 0.25], ["Sn", "4a", 0, 0, 0], ["Se", "8h", 0, 0.0345, 0.2451], ["Se", "8i", 0.2421, 0.25, 0.0158]], "relaxed_in": "r²SCAN", "starting_structure": "a calculated one from the Materials Project"}, "values": {"magnetic_order": "antiferromagnetic", "kind_of_order_is_decided_in_this_method": true, "net_moment_μB_per_formula_unit": 0.0, "site_moments_μB": {"Cr": [2.92, -2.92], "Se1": [0.09, -0.09], "Se2": [0.04, -0.04]}, "with_spin_orbit": {"sizes_of_spin_moments_μB": {"Cr": 2.92}}, "without_it_on_the_same_k_points": {"sizes_of_spin_moments_μB": {"Cr": 2.92}}, "list_of_orders": [{"order": "the ground state's order (spins opposed in none of the Cr–Cr pairs at 3.85 Å and all at 6.77 Å)", "energy_meV_per_magnetic_atom": -14.5}, {"order": "spins opposed in none of the Cr–Cr pairs at 3.85 Å and half at 6.77 Å", "energy_meV_per_magnetic_atom": -7.6}, {"order": "parallel spins", "energy_meV_per_magnetic_atom": 0}, {"order": "spins opposed in half of the Cr–Cr pairs at 3.85 Å and half at 6.77 Å", "energy_meV_per_magnetic_atom": 3.8}, {"order": "spins opposed in all of the Cr–Cr pairs at 3.85 Å and all at 6.77 Å", "energy_meV_per_magnetic_atom": 15.7}]}, "ground_state": {"method": "r²SCAN", "program": "dft", "energy_above_hull_meV_per_atom": 0}, "notes_on_the_results": {"notes": ["By their coarse meshes of k-points, the list's energies can be several meV off.", "Spins are parallel out to 3.85 Å, and opposed in all of the Cr–Cr pairs at 6.76 Å and in none at 7.70 Å. The spins form alternating (001) layers, 5.5 Å apart.", "This is the lowest state found from eight collinear starts. The list's distances and energies, per Cr, are from rougher runs with fewer k-points, on the structure relaxed from parallel spins. With the two compared states relaxed and with the full k-points, this state lies 14.4 meV per Cr below parallel spins. The list leaves out further states, from +19.7 up. In the list, the state at 0 is a metal.", "The ground state's band edges weren't searched for again with spin–orbit coupling, so its gap with that may be too wide.", "Without a U, the gap in r²SCAN of a compound with moments on an open d shell can be several times too narrow."]}}